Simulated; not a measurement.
{"formula": "BaVWO6", "space_group": "C2", "property": "piezoelectric response", "method": {"name": "r²SCAN+U (U = 1 eV on V and 3 eV on W), from the Berry phases and stresses of strained cells, the Born charges and the vibrations at Γ, at 0 K", "program": "dft", "known_error": "In our tests of r²SCAN on three crystals like wurtzite, d₃₃ was 2 to 20% from the measured one, and a soft crystal's coefficients, or those whose electrons' and atoms' parts largely cancel, can be much further off; none of those tests was on a magnet."}, "notes": ["The values leave out spin–orbit coupling.", "The remaining notes are on the crystal's structure and ground state.", "r²SCAN+U can choose the wrong magnetic order, or give one to a crystal that really has none.", "A U can give moments to a compound with one d electron that really has none, as it does the metal SrVO₃, and VO₂, whose ions really pair."], "caution": "The crystal's structure or ground state is in some doubt; see the notes after the results.", "structure": {"cell": {"a": 5.1, "b": 9.128, "c": 5.693, "beta": 91.74}, "sites": [["Ba", "2a", 0, 0, 0], ["V", "2b", 0, 0.3397, 0.5], ["W", "2b", 0, 0.6646, 0.5], ["O", "4c", 0.1089, 0.5034, 0.3118], ["O", "4c", 0.2036, 0.8009, 0.3105], ["O", "4c", 0.2041, 0.1997, 0.302]], "relaxed_in": "r²SCAN+U (U = 1 eV on V and 3 eV on W)", "starting_structure": "a calculated one from the Alexandria database"}, "values": {"largest_longitudinal_e_C_per_m2": null, "largest_longitudinal_d_pC_per_N": null, "largest_shear_d_pC_per_N": null, "size_of_hydrostatic_d_pC_per_N": null, "largest_longitudinal_g_mV_m_per_N": null, "largest_thickness_coupling_k2_percent": null, "largest_shear_thickness_coupling_k2_percent": null, "largest_clamped_film_e31f_C_per_m2": null, "largest_harvesting_figure_GPa": null, "e_C_per_m2": null, "d_pC_per_N": null}, "ground_state": {"method": "r²SCAN+U", "program": "dft", "energy_above_hull_meV_per_atom": 48, "magnetic_order": "ferromagnetic", "kind_of_order_is_decided_in_this_method": false}, "notes_on_the_results": {"notes": ["No reliable coefficients were found. A vibration at Γ is imaginary, at 79i cm⁻¹, so in r²SCAN+U the crystal would distort, unless zero-point motion or heat holds it. The response to a strain is given only at a minimum. That vibration's kinetic energy is 50% V, 34% W and 16% O. Moving the atoms along the vibration at 79i cm⁻¹ would lower the space group to P1.", "The remaining notes are on the crystal's structure and ground state.", "The magnetic order is undecided, since the lowest states are too close to rank with confidence."]}, "run_times": {"this_property": ["r²SCAN+U finite-difference Γ-point phonons with their ground state (9 atoms, 180 k-points, spin-polarised): 3.9 min on 16 vCPUs (AMD EPYC).", "r²SCAN+U single point with Berry-phase polarisation, 28 runs (9 atoms, 448 k-points, spin-polarised): 21 to 47 s each on 16 vCPUs (AMD EPYC), summing to 16 min.", "HSE06 single point (9 atoms, 60 k-points, spin-polarised): 3.8 min on 16 vCPUs (AMD EPYC).", "HSE06 DFPT permittivity and Born charges with their ground state (9 atoms, 60 k-points, further k-points of its own for the field's response, spin-polarised): 2.6 min on 32 vCPUs (AMD EPYC).", "Together these used 7.6 vCPU-hours."]}}